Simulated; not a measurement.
{"material": "amorphous Ta₀.₇Ca₀.₃O₂.₀₅ on monolayer WS₂", "family": "amorphous insulators on monolayer channels", "design": {"channel": "WS2", "host": "Ta", "guest": "Ca", "share": 0.3, "nitrogen": 0}, "what": "one periodic stack of amorphous Ta₀.₇Ca₀.₃O₂.₀₅ and monolayer WS₂, with two interfaces", "formula": "Ca11Ta26W12H8O80S24", "method": "A stack is periodic, with one perfect trigonal prismatic sheet of 12 formula units between the two faces of a film of the insulator. The film was melted and quenched alone by the learned potential PET-MAD, with every mass set to 25 u, and four hydrogens on each face, which extra anions balance (two H₂O in an oxide). Restraints kept it within 21 Å, the anions apart, and each hydrogen on an anion near its face. That potential, with D3's dispersion, laid the sheet on the film and set the stack's height. Then r²SCAN+rVV10 relaxed its atoms for up to about eight steps at Γ, and r²SCAN at one other k-point lined up the sheet and the film's middle by the potentials at their atoms. The insulator's edges are medians over 6 cells of the glass alone, which PET-MAD quenched and r²SCAN relaxed. They are from PBE0 with 1/ε∞ of exact exchange, in one snapshot of PET-MAD's zero-point and 300 K vibrations. The sheet is cut from the 2H crystal, as r²SCAN+rVV10 relaxes that. Its edges are the free sheet's in HSE06, each moved as spin–orbit coupling moves r²SCAN's. The code is our DFT code, but for the crystal, the spin–orbit shifts and the glass's ε∞, which are VASP's.", "check_against_measurements": {"summary": "This method failed its check, against 20 barriers for holes by photoemission on MoS₂ and WS₂ of one or more layers. A change of insulator was 1.31 eV off (root mean square), where 0.5 was allowed and predicting no change gives 1.28. The values were 1.0 eV off, and the worst, one each of TiO₂ and ZnO, 2.5 eV. Three changes of channel on silica were 0.95 eV off, against 0.57. Six conduction edges by internal photoemission were from 0.4 eV too low to 1.4 eV too high. These figures are from before hydrogen was tethered to the anions in the melt. The channel's gap, which the barrier for electrons subtracts, is unchecked, as are the density, the permittivity and the bonds.", "properties": {}}, "caveats": ["The barriers rest on the dipoles of the film's faces, which the potential and the assumed amount of hydrogen set, and the standard errors leave that out. The potential feels no long-range field, and nothing keeps a film unpolarised. So a stack's barriers are for the film's middle, between faces whose own can differ by 2 eV. An insulator that is grown on a sheet may meet it quite differently, and its screening of the sheet's gap isn't included.", "A stack has a gap if r²SCAN gives it over 0.3 eV at its one k-point. The others are averaged in, and the mean is unsound if they are the majority.", "By our own rule, a cell is partly crystallised if its cations' strongest Bragg peak is over half a perfect crystal's. Glassy ones have 0.15 to 0.4 of it, and some lie between.", "The hybrid's gaps of these glasses can miss those of real films by about 2 eV either way. Silica's is 9.9 eV against a measured 8.9 (Afanas'ev and Stesmans, 2000).", "The quick quench leaves defects in some films, such as molecules of water, or silicon with under four anions."], "this_stack": {"electron_barrier_ev": 1.057, "hole_barrier_ev": 2.876, "r2scan_gap_at_one_k_point_ev": 2.198}, "mean_of_all_stacks": {"electron_barrier_ev": 1.362, "hole_barrier_ev": 2.572, "percent_with_a_gap": 100.0}, "partly_crystallised": false, "strongest_bragg_peak_of_the_cations": 0.26, "closest_pair_across_without_hydrogen": {"atoms": "S–O", "angstrom": 2.93}, "hydrogens_on_no_anion": 0, "quench_ps": 14.7, "structure_from_learned_potential": {"lattice_angstrom": [[10.97, 0.0, 0.0], [-5.485, 9.5, 0.0], [0.0, 0.0, 26.06]], "sites_fractional": [["W", 0.1658, 0.6598, 0.0506], ["S", 0.8315, 0.3255, 0.9914], ["S", 0.8315, 0.3272, 0.1116], ["W", 0.3319, 0.9932, 0.0517], ["S", 0.9981, 0.6579, 0.9913], ["S", 0.9984, 0.6591, 0.1098], ["W", 0.1641, 0.1596, 0.0517], ["S", 0.8303, 0.8256, 0.9912], ["S", 0.8325, 0.826, 0.111], ["W", 0.3311, 0.493, 0.0513], ["S", 0.9976, 0.1604, 0.9922], ["S", 0.9965, 0.1582, 0.1112], ["W", 0.4985, 0.8268, 0.0515], ["S", 0.1636, 0.4915, 0.9913], ["S", 0.1652, 0.4952, 0.1105], ["W", 0.4978, 0.3264, 0.0516], ["S", 0.1658, 0.9931, 0.9919], ["S", 0.1623, 0.9913, 0.1108], ["W", 0.6647, 0.6592, 0.0515], ["S", 0.3306, 0.3261, 0.9915], ["S", 0.3302, 0.3266, 0.1114], ["W", 0.8306, 0.992, 0.0514], ["S", 0.4981, 0.6599, 0.9915], ["S", 0.4979, 0.6601, 0.1114], ["W", 0.6646, 0.1598, 0.0519], ["S", 0.3323, 0.8272, 0.9913], ["S", 0.331, 0.8261, 0.1112], ["W", 0.8301, 0.4915, 0.051], ["S", 0.4981, 0.1598, 0.9919], ["S", 0.4972, 0.1598, 0.112], ["W", 0.9969, 0.8254, 0.0505], ["S", 0.6644, 0.4928, 0.9912], ["S", 0.665, 0.4931, 0.1114], ["W", 0.9974, 0.3265, 0.0519], ["S", 0.6647, 0.9932, 0.9917], ["S", 0.6651, 0.9931, 0.1118], ["O", 0.3056, 0.2934, 0.6435], ["O", 0.0331, 0.7804, 0.4143], ["O", 0.7646, 0.6909, 0.2785], ["O", 0.4404, 0.579, 0.5249], ["O", 0.8468, 0.5431, 0.353], ["Ca", 0.6512, 0.7389, 0.5834], ["Ta", 0.4527, 0.1905, 0.4548], ["O", 0.6159, 0.0697, 0.8009], ["O", 0.9025, 0.6664, 0.5905], ["O", 0.5905, 0.5546, 0.3561], ["O", 0.2308, 0.4029, 0.2973], ["O", 0.7048, 0.4226, 0.8534], ["O", 0.3183, 0.699, 0.4684], ["Ca", 0.4426, 0.8384, 0.7622], ["O", 0.3412, 0.1353, 0.5326], ["O", 0.5638, 0.924, 0.3817], ["O", 0.1445, 0.953, 0.8141], ["Ta", 0.4352, 0.4895, 0.3113], ["Ta", 0.2173, 0.946, 0.5327], ["Ca", 0.5218, 0.5682, 0.4417], ["O", 0.814, 0.8399, 0.6454], ["O", 0.4561, 0.0605, 0.2975], ["O", 0.985, 0.8587, 0.3347], ["O", 0.2466, 0.0688, 0.2247], ["O", 0.8762, 0.1418, 0.7596], ["Ta", 0.3041, 0.1612, 0.6862], ["O", 0.6437, 0.3148, 0.6067], ["O", 0.5414, 0.9759, 0.6895], ["Ta", 0.7748, 0.0139, 0.3915], ["O", 0.4977, 0.6244, 0.2613], ["O", 0.6134, 0.5196, 0.5779], ["Ta", 0.8109, 0.6832, 0.3499], ["O", 0.2941, 0.706, 0.3078], ["Ca", 0.0671, 0.5848, 0.6334], ["O", 0.9166, 0.6979, 0.7926], ["O", 0.0882, 0.9392, 0.5828], ["Ca", 0.966, 0.0604, 0.5065], ["O", 0.5549, 0.862, 0.526], ["Ca", 0.8182, 0.3648, 0.4036], ["O", 0.9624, 0.3735, 0.4712], ["O", 0.0878, 0.7322, 0.5002], ["Ta", 0.8875, 0.5545, 0.8413], ["O", 0.7763, 0.7145, 0.4239], ["O", 0.4473, 0.3403, 0.2791], ["O", 0.438, 0.7339, 0.6117], ["O", 0.7999, 0.5374, 0.4951], ["O", 0.8351, 0.1122, 0.8778], ["O", 0.2869, 0.2371, 0.7453], ["O", 0.9762, 0.6954, 0.6821], ["Ta", 0.0137, 0.2811, 0.2641], ["O", 0.8479, 0.9113, 0.8093], ["O", 0.9264, 0.7078, 0.8883], ["Ta", 0.6026, 0.1783, 0.6558], ["O", 0.5533, 0.8874, 0.2772], ["O", 0.0023, 0.006, 0.8961], ["O", 0.2751, 0.1269, 0.419], ["Ta", 0.1926, 0.5375, 0.3421], ["O", 0.0328, 0.5179, 0.8592], ["Ca", 0.1199, 0.81, 0.7468], ["O", 0.1211, 0.5852, 0.3985], ["O", 0.3787, 0.0493, 0.6414], ["O", 0.5091, 0.2293, 0.7078], ["Ta", 0.4005, 0.8784, 0.6391], ["Ta", 0.9754, 0.8354, 0.6426], ["Ta", 0.2146, 0.5691, 0.8216], ["O", 0.2849, 0.8755, 0.3756], ["O", 0.9972, 0.7245, 0.2276], ["O", 0.1221, 0.9834, 0.6865], ["Ta", 0.6608, 0.06, 0.5276], ["Ta", 0.9043, 0.7378, 0.4795], ["Ta", 0.764, 0.4913, 0.5673], ["O", 0.1771, 0.5428, 0.561], ["O", 0.5987, 0.1709, 0.498], ["O", 0.5897, 0.0473, 0.5968], ["Ca", 0.0104, 0.94, 0.251], ["O", 0.7948, 0.9163, 0.2209], ["Ta", 0.6765, 0.81, 0.27], ["Ta", 0.4378, 0.8978, 0.33], ["O", 0.358, 0.5995, 0.7731], ["O", 0.7724, 0.2543, 0.6907], ["O", 0.8514, 0.1607, 0.5503], ["Ta", 0.1006, 0.9807, 0.3933], ["O", 0.7481, 0.871, 0.3385], ["O", 0.8234, 0.1795, 0.3647], ["O", 0.33, 0.9509, 0.4697], ["O", 0.0987, 0.3932, 0.784], ["O", 0.8396, 0.2143, 0.2302], ["O", 0.8225, 0.8138, 0.52], ["O", 0.4775, 0.3636, 0.4736], ["O", 0.2319, 0.7388, 0.8016], ["Ta", 0.9367, 0.3302, 0.7383], ["O", 0.2046, 0.0831, 0.3286], ["O", 0.2627, 0.7663, 0.6849], ["Ta", 0.2057, 0.7652, 0.4381], ["O", 0.0131, 0.418, 0.3119], ["Ca", 0.6159, 0.272, 0.7882], ["O", 0.9027, 0.4229, 0.5781], ["O", 0.1278, 0.2805, 0.5317], ["Ta", 0.3604, 0.6864, 0.5392], ["O", 0.1258, 0.3394, 0.2032], ["O", 0.5744, 0.2392, 0.4019], ["Ca", 0.2646, 0.4191, 0.7184], ["Ta", 0.345, 0.1417, 0.2819], ["Ca", 0.3669, 0.3505, 0.5559], ["O", 0.757, 0.0327, 0.4627], ["O", 0.2942, 0.8403, 0.57], ["O", 0.8604, 0.4238, 0.7746], ["O", 0.9674, 0.0354, 0.4071], ["O", 0.3521, 0.5345, 0.3746], ["O", 0.0648, 0.4172, 0.6849], ["Ta", 0.9736, 0.8665, 0.8423], ["Ta", 0.0107, 0.3608, 0.5356], ["O", 0.3144, 0.5817, 0.8834], ["O", 0.0019, 0.1241, 0.2871], ["Ta", 0.7594, 0.029, 0.8144], ["O", 0.0782, 0.9506, 0.4801], ["O", 0.5923, 0.8327, 0.8209], ["H", 0.2263, 0.3824, 0.205], ["H", 0.7796, 0.1181, 0.2193], ["H", 0.903, 0.6567, 0.239], ["H", 0.0082, 0.6935, 0.1939], ["H", 0.6166, 0.7599, 0.8188], ["H", 0.4153, 0.6299, 0.8854], ["H", 0.9068, 0.0901, 0.891], ["H", 0.0903, 0.0542, 0.9142]]}, "structure_after_r2scan": {"lattice_angstrom": [[10.97, 0.0, 0.0], [-5.485, 9.5, 0.0], [0.0, 0.0, 26.06]], "sites_fractional": [["W", 0.1682, 0.6437, 0.0504], ["S", 0.8337, 0.3097, 0.9905], ["S", 0.8328, 0.3102, 0.1113], ["W", 0.3338, 0.9764, 0.051], ["S", 0.0005, 0.6416, 0.9907], ["S", 0.0007, 0.643, 0.11], ["W", 0.1662, 0.1428, 0.0511], ["S", 0.8326, 0.8097, 0.9901], ["S", 0.8341, 0.8093, 0.1107], ["W", 0.3331, 0.4764, 0.0507], ["S", 0.9997, 0.145, 0.9918], ["S", 0.9982, 0.1412, 0.1111], ["W", 0.5002, 0.8102, 0.0508], ["S", 0.166, 0.4756, 0.9905], ["S", 0.1678, 0.4788, 0.1107], ["W", 0.5, 0.3099, 0.0509], ["S", 0.168, 0.9766, 0.9907], ["S", 0.1653, 0.9747, 0.1106], ["W", 0.6671, 0.643, 0.0507], ["S", 0.3329, 0.3094, 0.9907], ["S", 0.333, 0.3098, 0.1112], ["W", 0.8326, 0.9757, 0.0507], ["S", 0.5004, 0.6433, 0.9907], ["S", 0.5005, 0.6433, 0.111], ["W", 0.6669, 0.1435, 0.0509], ["S", 0.3343, 0.8105, 0.9902], ["S", 0.3338, 0.81, 0.1112], ["W", 0.8326, 0.4755, 0.0507], ["S", 0.5003, 0.1435, 0.9907], ["S", 0.5001, 0.1433, 0.1113], ["W", 0.9996, 0.8094, 0.0499], ["S", 0.6665, 0.4761, 0.9904], ["S", 0.6667, 0.4766, 0.1111], ["W", 0.9999, 0.3107, 0.0515], ["S", 0.6665, 0.9766, 0.9905], ["S", 0.6667, 0.9767, 0.1111], ["O", 0.3045, 0.2977, 0.6427], ["O", 0.0331, 0.7933, 0.4154], ["O", 0.7606, 0.6911, 0.278], ["O", 0.4356, 0.5849, 0.5246], ["O", 0.8401, 0.5481, 0.3569], ["Ca", 0.6478, 0.7427, 0.5837], ["Ta", 0.4448, 0.1947, 0.4548], ["O", 0.6319, 0.0749, 0.8015], ["O", 0.8899, 0.6649, 0.5939], ["O", 0.5856, 0.5659, 0.3566], ["O", 0.226, 0.4089, 0.2967], ["O", 0.718, 0.4285, 0.8542], ["O", 0.3193, 0.7109, 0.4684], ["Ca", 0.4602, 0.8491, 0.7649], ["O", 0.3355, 0.1414, 0.5329], ["O", 0.5555, 0.9206, 0.3812], ["O", 0.1595, 0.9587, 0.8125], ["Ta", 0.4287, 0.4923, 0.3113], ["Ta", 0.2118, 0.9516, 0.5332], ["Ca", 0.5149, 0.5773, 0.4413], ["O", 0.8063, 0.8422, 0.6474], ["O", 0.4525, 0.0613, 0.2958], ["O", 0.9791, 0.8627, 0.3347], ["O", 0.2438, 0.0786, 0.2243], ["O", 0.8897, 0.1459, 0.7585], ["Ta", 0.2988, 0.167, 0.6876], ["O", 0.6456, 0.3265, 0.6128], ["O", 0.5358, 0.9767, 0.6897], ["Ta", 0.7658, 0.0151, 0.3906], ["O", 0.4935, 0.6243, 0.2604], ["O", 0.6029, 0.5191, 0.5765], ["Ta", 0.8032, 0.6872, 0.3499], ["O", 0.2857, 0.7086, 0.3071], ["Ca", 0.0561, 0.5868, 0.6334], ["O", 0.9293, 0.7037, 0.7935], ["O", 0.0855, 0.9323, 0.586], ["Ca", 0.9581, 0.0686, 0.5024], ["O", 0.5525, 0.8691, 0.527], ["Ca", 0.8072, 0.3627, 0.404], ["O", 0.9592, 0.3745, 0.4697], ["O", 0.0844, 0.739, 0.5004], ["Ta", 0.9004, 0.5606, 0.8423], ["O", 0.774, 0.7253, 0.4242], ["O", 0.4469, 0.345, 0.282], ["O", 0.4353, 0.7383, 0.6116], ["O", 0.7973, 0.5454, 0.4957], ["O", 0.8556, 0.1232, 0.8767], ["O", 0.2778, 0.2474, 0.7443], ["O", 0.9726, 0.7003, 0.6844], ["Ta", 0.0085, 0.2799, 0.2663], ["O", 0.862, 0.9153, 0.8098], ["O", 0.9437, 0.7167, 0.8887], ["Ta", 0.5972, 0.181, 0.6589], ["O", 0.5486, 0.8864, 0.2771], ["O", 0.0262, 0.0198, 0.8951], ["O", 0.267, 0.1334, 0.4193], ["Ta", 0.1865, 0.5414, 0.3427], ["O", 0.0467, 0.5241, 0.8585], ["Ca", 0.1286, 0.812, 0.7468], ["O", 0.1189, 0.5942, 0.3992], ["O", 0.3739, 0.0525, 0.6425], ["O", 0.4986, 0.2258, 0.7114], ["Ta", 0.3951, 0.8819, 0.639], ["Ta", 0.9691, 0.8392, 0.6459], ["Ta", 0.2273, 0.5759, 0.8208], ["O", 0.2815, 0.8797, 0.3751], ["O", 0.996, 0.736, 0.227], ["O", 0.1175, 0.9883, 0.6884], ["Ta", 0.6554, 0.067, 0.5281], ["Ta", 0.9004, 0.7445, 0.4799], ["Ta", 0.7556, 0.4938, 0.5679], ["O", 0.172, 0.5496, 0.5597], ["O", 0.5953, 0.1812, 0.4989], ["O", 0.5877, 0.0576, 0.5976], ["Ca", 0.0105, 0.9509, 0.2507], ["O", 0.7927, 0.92, 0.2216], ["Ta", 0.6719, 0.8101, 0.2695], ["Ta", 0.4324, 0.8992, 0.3287], ["O", 0.3679, 0.6085, 0.7706], ["O", 0.7605, 0.2535, 0.6977], ["O", 0.8463, 0.1654, 0.5495], ["Ta", 0.0944, 0.9877, 0.392], ["O", 0.7415, 0.8703, 0.3384], ["O", 0.8096, 0.1788, 0.3634], ["O", 0.3262, 0.96, 0.4695], ["O", 0.1084, 0.4045, 0.781], ["O", 0.834, 0.2141, 0.2328], ["O", 0.8196, 0.8205, 0.5211], ["O", 0.4717, 0.3697, 0.4723], ["O", 0.2471, 0.7475, 0.8022], ["Ta", 0.9414, 0.3328, 0.7382], ["O", 0.2026, 0.0846, 0.328], ["O", 0.2539, 0.7637, 0.6822], ["Ta", 0.2036, 0.7733, 0.4378], ["O", 0.0073, 0.419, 0.3134], ["Ca", 0.6295, 0.2771, 0.7889], ["O", 0.8963, 0.4257, 0.5763], ["O", 0.1223, 0.2849, 0.5325], ["Ta", 0.3572, 0.6937, 0.5394], ["O", 0.1158, 0.3136, 0.2049], ["O", 0.5636, 0.2368, 0.4011], ["Ca", 0.2691, 0.4341, 0.7141], ["Ta", 0.3441, 0.1462, 0.2812], ["Ca", 0.36, 0.3556, 0.5552], ["O", 0.7469, 0.0379, 0.4614], ["O", 0.2964, 0.8482, 0.5685], ["O", 0.8733, 0.4324, 0.7754], ["O", 0.9608, 0.0414, 0.4072], ["O", 0.3437, 0.5351, 0.375], ["O", 0.0581, 0.4162, 0.6817], ["Ta", 0.9914, 0.8749, 0.8429], ["Ta", 0.0064, 0.3664, 0.5347], ["O", 0.3272, 0.5778, 0.8809], ["O", 0.992, 0.1247, 0.2932], ["Ta", 0.7763, 0.0341, 0.8147], ["O", 0.0731, 0.9572, 0.4828], ["O", 0.6077, 0.838, 0.8222], ["H", 0.2168, 0.3707, 0.204], ["H", 0.7762, 0.1169, 0.2221], ["H", 0.8994, 0.669, 0.2365], ["H", 0.0145, 0.7035, 0.1949], ["H", 0.6324, 0.7653, 0.8202], ["H", 0.4274, 0.6325, 0.8858], ["H", 0.9279, 0.1013, 0.89], ["H", 0.1204, 0.0851, 0.9062]]}, "definitions": "The barrier for holes is the channel's valence edge less the insulator's, and that for electrons is the insulator's conduction edge less the channel's. By our own rule, the glass's valence edge passes over one filled level for every 20 anions, which in oxides usually puts it 0.2 to 0.7 eV under the highest, and with nitrogen can put it further. Its conduction edge passes over up to as many empty levels that are spread over fewer than ten atoms.", "run_times": ["r²SCAN and HSE06 on the channel in our DFT code, 2 runs (3 to 12 atoms): 22 to 28 s each on 16 vCPUs (AMD EPYC, Intel Xeon).", "melt, quench and vibrations of the glass with PET-MAD, 6 runs (104 atoms): 1,608 to 1,800 s each on 4 vCPUs (AMD EPYC).", "r²SCAN relaxation of the glass in our DFT code, 6 runs (104 atoms): 127 to 1,175 s each on 16 vCPUs (AMD EPYC, Intel Xeon).", "levels of the glass in our DFT code, once with HSE06 and twice with dielectric-dependent PBE0, 6 runs (104 atoms): 307 to 960 s each on 16 vCPUs (AMD EPYC, Intel Xeon).", "melt and quench of the film with PET-MAD, 16 runs (125 atoms): 1,939 to 2,838 s each on 4 vCPUs (AMD EPYC).", "relaxation of the sheet on the film with PET-MAD and D3, 16 runs (161 atoms): 454 to 661 s each on 4 vCPUs (AMD EPYC).", "r²SCAN+rVV10 relaxation of the stack in our DFT code, 16 runs (161 atoms): 71 to 257 s each on 16 vCPUs (AMD EPYC, Intel Xeon)."]}